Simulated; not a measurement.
{"fragment": "CHCHC", "formula": "C3H2", "face": "Ti₅Si₃(0001)", "about": "Part of a network of reactions for the thermal atomic layer deposition of Ti5Si3 on itself. The slab was cut from the crystal at rev-vdW-DF2's lattice (a = 7.444, c = 5.105 Å), and is 7.7 Å thick, with its lowest 53% of atoms held and Si and Ti outermost. In rev-vdW-DF2 it had the lowest surface energy of 13 endings of 3 low-index faces that aren't polar, each in its smallest cell, at chemical potentials midway between those of the film's equilibria with its two neighbouring solids. It's a magnet in rev-vdW-DF2, with up to 0.3 μB on an atom, and the learned potentials that proposed its structures take no spin. In rev-vdW-DF2's tests of this slab with Cl, CO and an adatom, a finer k-mesh than the energies' moved an energy of adsorption by up to 0.005 eV (0.2%), and more held layers by 0.08 eV (3.8%), where the percentages are of those energies' mean size. The moments lie in the slab's held underside, and the calculated crystal has none. They vary by a few μB a cell with the method and the k-mesh, at little cost in energy. r²SCAN+rVV10 would make the clean slab a stronger magnet, and 10 meV an atom lower than without spin, but that state isn't used.", "method": "Plane-wave PAW DFT. rev-vdW-DF2 made the structures and vibrations, from starts that learned potentials proposed, and r²SCAN+rVV10, optB88-vdW and RPBE are single points on those structures. optB88-vdW is close kin to rev-vdW-DF2, so their agreement shows little, and RPBE has no dispersion, so it binds large fragments too weakly. A star marks what is adsorbed. Each fragment is alone in its cell on a clean face, where a film that grows is crowded and rough. Energies are electronic, with no zero-point energy unless they say so. The slab is Ti54Si36, with its lowest 48 atoms held, in a cell of 1.44 nm² by 25 Å, with a dipole correction. Its k-mesh is 2×2 shifted for structures and 3×3 shifted for energies, which are extrapolated from a Gaussian smearing of 0.2 eV. Each energy had a search for lower electronic states. rev-vdW-DF2's also tested for a magnet, and the other methods have spin only where it found one. Free molecules and solids were relaxed in rev-vdW-DF2 too, in cells and meshes of their own, and each method has one cutoff for them and the slab. Atoms count as bonded within 1.22 times the sum of their covalent radii plus 0.1 Å, and hollows of different stacking aren't told apart. Wavenumbers are with the slab held still, so by the reduced mass the stretch of a bond to one of its atoms is too low, by up to about half where that atom is much the lighter.", "search": "The learned potential PET-MAD relaxed 112 starts, which were made by docking it at random sites. It then tried 64 changes to the lowest. Another learned potential relaxed 144 more starts. DFT relaxed 2 of the proposed structures.", "known_errors": ["Against 9 binding energies of H, O and small molecules on Ru, Rh and Ir, derived from measurements, the mean absolute error was 0.33 eV (29% of the mean size) in rev-vdW-DF2, 0.49 (43%) in r²SCAN+rVV10, 0.33 (29%) in optB88-vdW and 0.29 (25%) in RPBE. In rev-vdW-DF2, all of them were too strong. RPBE's error is mostly that of NH₃ and two alkanes, which it binds too weakly or not at all. In rev-vdW-DF2, 7 differences between them of over 0.2 eV (0.61 on average) were 25% off, and 100% had the right sign. So rev-vdW-DF2 missed our pass mark (0.2 eV and 25%, with differences under 50% off and 85% right in sign). Trends between faces are barely tested. No measured case had a halogen, a precursor or a large ligand, or was on Mo or a compound.", "A random 75 early fragments were searched again, about three times as hard and from another seed. In rev-vdW-DF2 that found a state over 0.1 eV lower (3% of a mean formation energy) in 6 of them, by at most 0.8 eV. The larger ones among them had had about 50 to 65 starts on PET-MAD, where later ones have 112."], "first_starts_that_became_something_else_on_PET-MAD": {"cyclo[CCHCH]*": 8}, "formation_energy_eV": {"reaction": "3 CH4(g) → CHCHC* + 5 H2(g)", "rev-vdW-DF2": 2.03, "r²SCAN+rVV10": 2.37, "optB88-vdW": 2.07, "RPBE": 3.2, "range": "1.17 eV, 48% of their mean size (0.34 eV without RPBE)", "signs": "agree"}, "in_rev-vdW-DF2": {"bonded": "C to 3 Ti; C to 2 Ti; C to 1 Si and 2 Ti", "bonds_to_the_slab_Å": {"C1–Ti(s)": [1.94, 2.14, 2.14], "C2–Ti(s)": [2.43, 2.43], "C4–Si(s)": [1.89], "C4–Ti(s)": [2.42, 2.43]}, "own_bonds_Å": {"C1–C2": 1.41, "C2–H3": 1.1, "C2–C4": 1.41, "C4–H5": 1.1}, "bader_charge_e": -2.05, "bader_charges_e": {"C1": -1.05, "C2": -0.16, "H3": 0.05, "C4": -0.95, "H5": 0.05}, "work_function_eV": {"clean": 4.54, "with_it": 4.35}, "d_band_centre_of_the_bonded_atoms_when_clean_eV": 0.95, "moment_of_the_cell_μB": {"clean": 2.07, "with_it": 2.34}, "largest_move_of_a_slab_atom_Å": 0.26, "wavenumbers_cm-1": "184 275 311 379 458 474 663 769 900 1079 1206 1252 1355 2958 2997", "poses_and_their_eV_above_it_on_the_structures_mesh": [["C to 3 Ti; C to 2 Ti; C to 1 Si and 2 Ti", 0.0], ["C to 1 Si and 2 Ti; C to 2 Ti; C to 3 Ti; H to 1 Ti", 0.54]], "structure_Å": "C1 0.00 0.00 0.92; C2 -0.90 -0.52 1.87; H3 -0.71 -0.40 2.95; C4 -2.06 -1.19 1.45; H5 -2.72 -1.57 2.25; Ti(s) -0.29 -1.89 -0.05; Ti(s) -1.78 0.69 -0.05; Ti(s) 1.36 0.78 -0.22; Si(s) -2.85 -1.65 -0.20"}, "doubts": ["Some of these results are doubtful; see the notes after them."], "notes_on_the_results": {"doubts": ["It has no spin in r²SCAN+rVV10, which would make the slab a stronger magnet. Its energy includes rev-vdW-DF2's change with spin less the clean slab's, of -0.02 eV.", "It had the program's warning on its electronic state: unconfirmed state."]}, "run_times": ["a search for a fragment's poses with the learned potential PET-MAD (95 atoms): 685 s on 16 vCPUs (AMD EPYC).", "relaxations with a learned potential, and not DFT (95 atoms): 22 s on one shared H100.", "rev-vdW-DF2 relaxation of a slab, 3 runs (90 to 95 atoms): 360 to 971 s each on 16 vCPUs (AMD EPYC, Intel Xeon).", "rev-vdW-DF2 single point on a slab, with a search for lower electronic states, 5 runs (90 to 95 atoms): 38 to 9,352 s each on 16 vCPUs (AMD EPYC, Intel Xeon).", "r²SCAN+rVV10 single point on a slab, with a search for lower electronic states, 2 runs (90 to 95 atoms): 334 to 339 s each on 16 vCPUs (AMD EPYC, Intel Xeon).", "optB88-vdW single point on a slab, with a search for lower electronic states, 2 runs (90 to 95 atoms): 889 to 1,222 s each on 16 vCPUs (AMD EPYC).", "RPBE single point on a slab, with a search for lower electronic states, 2 runs (90 to 95 atoms): 1,175 to 1,356 s each on 16 vCPUs (AMD EPYC, Intel Xeon).", "rev-vdW-DF2 force constants of an adsorbate by finite differences in the DFT code (95 atoms): 3,165 s on 16 vCPUs (Intel Xeon)."]}